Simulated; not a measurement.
{"formula": "TaSb2", "space_group": "I4/mcm", "property": "Bader charges", "method": {"name": "r²SCAN, with Bader's analysis of the density", "program": "our DFT code", "known_error": "In our tests on over 100 crystals, our DFT code's and VASP's mean charges of an element differed by 0.01 e in the median, and by about 0.3 e at most, in perchlorates, where our DFT code's match a calculation with all the electrons."}, "notes": ["A Bader charge is not an oxidation state: in a salt it's usually smaller, and in an alloy it also counts how the atoms share the space.", "Our own script averages the atoms' charges, and gives any maximum of the density on a bond between two like atoms of a non-metal or metalloid to those atoms.", "Electrons between the atoms, as in an electride, count as an atom's unless the density has a maximum there.", "The values leave out spin–orbit coupling."], "values": {"mean_charges_e": {"Ta": 0.82, "Sb": -0.41}, "mean_basin_volumes_Å3": {"Ta": 16.5, "Sb": 24.9}}, "structure": {"cell": {"a": 6.731, "c": 5.844}, "sites": [["Ta", "4a", 0, 0, 0.25], ["Sb", "8h", 0.1515, 0.6515, 0]], "relaxed_in": "r²SCAN", "starting_structure": "a calculated one from the Alexandria database"}, "ground_state": {"method": "r²SCAN", "program": "our DFT code", "energy_above_hull_meV_per_atom": 115, "magnetic_order": "none"}, "notes_on_the_results": {"notes": ["The remaining notes are on the crystal's structure and ground state.", "The crystal lies 115 meV per atom above another structure of this formula, one from the Materials Project in space group C2/m."]}, "run_times": {"this_property": ["Our DFT code, r²SCAN single point with Bader charges (6 atoms, 9×9×9 k-mesh): 13 s on 4 vCPUs (Intel Xeon)."]}}